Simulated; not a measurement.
{"formula": "TaSBr", "space_group": "F-43m", "property": "Bader charges", "method": {"name": "r²SCAN, with Bader's analysis of the density", "program": "our DFT code", "known_error": "In our tests on over 100 crystals, our DFT code's and VASP's mean charges of an element differed by 0.01 e in the median, and by about 0.3 e at most, in perchlorates, where our DFT code's match a calculation with all the electrons."}, "notes": ["Sites are numbered by element in the order of the structure's list, and are given only where an element's atoms differ by 0.05 e or more.", "A range is over the atoms of one site, which the magnetic order or its distortion makes unlike.", "A Bader charge is not an oxidation state: in a salt it's usually smaller, and in an alloy it also counts how the atoms share the space.", "Our own script averages the atoms' charges, and gives any maximum of the density on a bond between two like atoms of a non-metal or metalloid to those atoms.", "The values leave out spin–orbit coupling.", "The remaining notes are on the crystal's structure and ground state.", "The magnetic orders were compared without spin–orbit coupling, which is strong on Ta, and can change which is lowest.", "r²SCAN can choose the wrong magnetic order, or give one to a crystal that really has none."], "caution": "The crystal's structure or ground state is in some doubt; see the notes after the results.", "structure": {"cell": {"a": 10.283}, "sites": [["Ta", "16e", 0.0998, 0.0998, 0.0998], ["S", "16e", 0.8701, 0.8701, 0.8701], ["Br", "16e", 0.371, 0.371, 0.371]], "relaxed_in": "r²SCAN", "starting_structure": "a calculated one, made by putting other elements into a structure from the Materials Project or the Crystallography Open Database and relaxing it with the learned potential PET-OMat"}, "values": {"mean_charges_e": {"Ta": 1.59, "S": -0.97, "Br": -0.62}, "charges_of_unlike_sites_e": {"Ta": {"from": 1.45, "to": 1.64}}, "mean_basin_volumes_Å3": {"Ta": 13.9, "S": 24.9, "Br": 29.1}}, "ground_state": {"method": "r²SCAN", "program": "our DFT code", "energy_above_hull_meV_per_atom": 32, "magnetic_order": "ferromagnetic", "kind_of_order_is_decided_in_this_method": false}, "notes_on_the_results": {"notes": ["The remaining notes are on the crystal's structure and ground state.", "The magnetic order is undecided, since the lowest states are too close to rank with confidence.", "A distortion to a lower symmetry strains the crystal by up to 1.9% and shifts atoms by up to 0.09 Å, which is averaged out in the structure that is given.", "Without a U, the gap in r²SCAN of a compound with moments on an open d shell can be several times too narrow."]}, "run_times": {"this_property": ["Our DFT code, r²SCAN single point with Bader charges (12 atoms, 5×5×5 k-mesh, spin-polarised): 80 s on 4 vCPUs (Intel Xeon)."]}}